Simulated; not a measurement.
{"formula": "HfCoCuSn", "space_group": "F-43m", "property": "orbital make-up of the electronic states", "method": {"name": "r²SCAN, with Löwdin's projections of the states", "program": "our DFT code", "known_error": "In our tests on 61 crystals, our DFT code and VASP agreed within 0.05 eV on a centre and 1 point on a share nine times in ten, but another choice of orbitals often changes a share by 10 to 60% of itself, and typically moves a centre by 0.1 eV, or by 0.3 for an early metal's d and 0.7 for a metal's p."}, "notes": ["Our DFT code projects the states on free atoms' orbitals, made orthogonal by Löwdin's method, and our own script averages over energy, so counts and shares are approximate.", "A shell's centre is the mean energy of the middle 80% of its filled states, over all its element's atoms, and its marks are the means around their 10% and 90% points. Its count includes its share of the bonds, so a formally empty shell has one too.", "Energies are from the valence-band top, and states are counted down to −12 eV, or −17 for Hf 5d, Sn 5s and Sn 5p. A shell may have gaps between its marks, so its centre is a mean and needn't be a level. Weight in a distant band can pull a mark far out, and the centre too.", "The shares of the highest filled and the lowest empty state are means over any states that are degenerate with them. Those within 0.3 eV can differ, since a flatter band nearby can outweigh that state.", "The rest of the states lies in shells that aren't named, such as most elements' outer s, or in no orbital, as between the atoms. Most metals' empty p shells aren't projected on, so their neighbours' counts and shares take in part of that weight.", "These states are calculated without spin–orbit coupling, which would split Hf 5d and Sn 5p.", "The remaining notes are on the crystal's structure and ground state.", "r²SCAN puts the magnetic metals Cr, Fe and Co too low in energy beside many of their compounds, so one that has been made can seem unstable, most of all where that element is among its competing phases.", "r²SCAN can choose the wrong magnetic order, or give one to a crystal that really has none."], "caution": "The crystal's structure or ground state is in some doubt; see the notes after the results.", "values": {"filled_shells": {"Hf 5d": {"electrons_per_atom": 3.4, "centre_eV": -2.83, "lower_mark_eV": -6.6, "upper_mark_eV": -0.5}, "Co 3d": {"electrons_per_atom": 8.0, "centre_eV": -1.77, "lower_mark_eV": -3.4, "upper_mark_eV": -0.7}, "Cu 3d": {"electrons_per_atom": 9.7, "centre_eV": -3.85, "lower_mark_eV": -4.7, "upper_mark_eV": -2.5}, "Sn 5s": {"electrons_per_atom": 1.3, "centre_eV": -8.97, "lower_mark_eV": -10.3, "upper_mark_eV": -4.8}, "Sn 5p": {"electrons_per_atom": 3.2, "centre_eV": -4.12, "lower_mark_eV": -6.4, "upper_mark_eV": -1.2}}, "shares_within_0.3_eV_of_the_valence_band_top_percent": {"Co 3d": 48, "Hf 5d": 26, "Sn 5p": 11, "Cu 3d": 9, "the rest": 6}, "shares_within_0.3_eV_of_the_conduction_band_bottom_percent": {"Co 3d": 56, "Hf 5d": 20, "Sn 5p": 7, "Cu 3d": 3, "Sn 5s": 1, "the rest": 14}, "shares_of_the_highest_filled_state_percent": {"Co 3d": 70, "Hf 5d": 12, "Sn 5p": 8, "Cu 3d": 5, "the rest": 5}, "shares_of_the_lowest_empty_state_percent": {"Hf 5d": 33, "Co 3d": 30, "Sn 5p": 9, "Cu 3d": 4, "Sn 5s": 2, "the rest": 22}}, "structure": {"cell": {"a": 6.27}, "sites": [["Hf", "4a", 0, 0, 0], ["Co", "4c", 0.25, 0.25, 0.25], ["Cu", "4d", 0.75, 0.75, 0.75], ["Sn", "4b", 0.5, 0.5, 0.5]], "relaxed_in": "r²SCAN", "starting_structure": "a calculated one from the Open Quantum Materials Database"}, "ground_state": {"method": "r²SCAN", "program": "our DFT code", "energy_above_hull_meV_per_atom": 110, "magnetic_order": "antiferromagnetic"}, "notes_on_the_results": {"notes": ["The remaining notes are on the crystal's structure and ground state.", "In its magnetic order, a distortion strains the crystal by up to 0.2% and shifts atoms by up to 0.01 Å, which is averaged out in the structure that is given.", "Calculated moments can open a gap as narrow as this crystal's in one that is really a metal, as r²SCAN's do in TaSe₂, though a real gap may also be wider."]}, "run_times": {"this_property": ["Our DFT code, r²SCAN single point with density of states (8 atoms, 8×8×8 k-mesh, 15×15×15 k-mesh for the density of states, spin-polarised): 52 s on 16 vCPUs (AMD EPYC)."]}}